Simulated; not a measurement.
{"formula": "Rh3IrPt4", "space_group": "I4/mmm", "property": "optical response and colour of a metal", "method": {"name": "r²SCAN", "program": "dft", "known_error": "In our tests on 21 metals, its reflectance near 633 nm missed the measured one by 4 percentage points in the median, but by 19 to 28 in copper, TiN and AuAl₂, and in an earlier test by 38 in VN."}, "notes": ["The spectrum is that of independent particles, without local fields or spin–orbit coupling. The free electrons' damping isn't calculated, but taken as 0.1 eV. The transitions between bands are smeared by 0.1 eV, and their lifetimes, which would smooth peaks and dips, are left out.", "A reflectance is a flat surface's at normal incidence, and the colour is that of its mirror reflection in daylight. They and ε are means over polarisations. The film is free-standing and has that mean ε, and the sunlight is AM1.5G. The sphere is far smaller than the wavelength, and a value for a range is a mean over photon energy.", "The lowest plasmon is taken as the first energy at which ε₁ rises through zero with an ε₂ under 2, or under 5 if that zero is sharp."], "structure": {"cell": {"a": 3.881, "c": 15.457}, "sites": [["Rh", "2a", 0, 0, 0], ["Rh", "4e", 0, 0, 0.2503], ["Ir", "2b", 0, 0, 0.5], ["Pt", "8g", 0, 0.5, 0.1247]], "relaxed_in": "r²SCAN", "starting_structure": "a calculated one from the Alexandria database"}, "values": {"unscreened_plasma_energy_of_free_electrons_eV": 7.78, "least_unscreened_plasma_energy_over_polarisations_eV": 7.73, "polarisation_of_plasmon_and_onset": "none, as they are those of the mean ε", "lowest_plasmon_eV": null, "interband_onset_eV": null, "reflectance_percent": {"450 nm": 76, "550 nm": 78, "633 nm": 80, "650 nm": 80}, "permittivity_at_633_nm": {"ε1": -29, "ε2": 27}, "interband_ε2": {"0.5 eV": 124, "0.75 eV": 70, "1 eV": 53, "1.25 eV": 43, "1.5 eV": 38, "2 eV": 25, "3 eV": 13, "5 eV": 4.0}, "plasmonic_quality_−ε1/ε2_at_633_nm": 1.1, "colour_CIELAB": {"L*": 91, "a*": 0, "b*": 2, "C*": 2}, "sunlight_absorbed_by_an_opaque_piece_percent": 18, "daylight_through_a_10_nm_film_percent": 13, "width_of_hyperbolic_range_eV": 0.0, "absorption_of_a_small_sphere_in_water_um2_per_um3": {"400 to 700 nm": 7.9, "700 to 1350 nm": 1.6}, "mean_interband_ε2_from_800_to_2500_nm": 59}, "ground_state": {"method": "r²SCAN", "program": "dft", "energy_above_hull_meV_per_atom": 50, "magnetic_order": "none"}, "notes_on_the_results": {"notes": ["The free electrons' plasma energy is 7.78 eV (7.7 across c and 7.9 along c). The mean ε₁ first rises through zero at 8.03 eV, but with an ε₂ of 2.9 that is too damped to count as a plasmon. With such a loss a zero counts only if its width is under a fifth of its energy, and this one's width is 6.57 eV. The mean ε has no plasmon up to 24 eV.", "The mean ε₂ of the transitions between bands is already over 1 at 0.3 eV, the lowest energy that is looked at, so no onset is given.", "The absorption of a small sphere of it in water has no strong, clear peak between 0.5 and 5 eV, but rises to 116 μm² per μm³ by 5 eV. The sphere's plasmon needs ε₁ near −3.5 and a small ε₂.", "From 7.85 eV to 8 eV, the highest that is looked at, ε₁ is negative for one polarisation and positive for another. But to count as hyperbolic it has to be larger in size than ε₂ in both, and no such range is 0.05 eV wide. Within that stretch it comes nearest at 7.98 eV, where ε is −0.13 + 3.0i across c and 0.12 + 2.9i along c."]}, "run_times": {"this_property": ["r²SCAN single point with independent-particle optics (8 atoms, 512 k-points, 151 bands, k·p interpolation between the k-points): 3.1 min on 4 vCPUs (Intel Xeon)."]}}